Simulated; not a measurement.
{"formula": "Cd3SeS2", "space_group": "Fdd2", "property": "surface energy and band edges", "of": {"face": "(1 0 0)", "termination": "Cd3SeS2, with Cd3SeS2 at 2.10 Å beneath it as cut"}, "method": {"name": "r²SCAN+rVV10 on a slab, with HSE06 for the band edges that are marked so", "program": "dft", "known_error": "In our tests on ten faces, ionisation energies were on average 0.4 eV off in HSE06 and 0.8 in r²SCAN, and up to 1.1 and 1.7 too low (MgO), and seven faces' affinities 0.3 and 0.4 eV off on average, and up to 0.9 and 1.2; the surface energy is untested."}, "notes": ["The cut breaks 5.4 Cd–S (2.53 to 2.54 Å) and 2.7 Cd–Se (2.63 to 2.64 Å) bonds per nm², for the two new faces together.", "The slab is bare and stoichiometric. A learned potential (PET-OMat) chose its cut and starting positions, from which r²SCAN+rVV10 relaxed it, with its middle held. A reconstruction may have been missed.", "The remaining notes are on the crystal's structure and ground state.", "The gap in r²SCAN+rVV10 is typically 20 to 30% too narrow, by our tests."], "structure": {"cell": {"a": 8.391, "b": 25.18, "c": 11.857}, "sites": [["Cd", "16b", 0.0003, 0.2462, 0], ["Cd", "16b", 0.007, 0.0815, 0.5045], ["Cd", "16b", 0.0073, 0.4174, 0.5066], ["Se", "16b", 0.0007, 0.3317, 0.1283], ["S", "8a", 0, 0, 0.1292], ["S", "8a", 0, 0, 0.6293], ["S", "16b", 0.0004, 0.1656, 0.1284]], "relaxed_in": "r²SCAN+rVV10", "starting_structure": "a calculated one from the Alexandria database", "slab": {"atoms": 120, "thickness_A": 21.0, "surface_cell": {"a": 11.86, "b": 13.92, "gamma": 115.2}}}, "values": {"surface_energy_J_per_m2": 0.54, "ionisation_energy_eV": 6.19, "electron_affinity_eV": 4.87, "ionisation_energy_hse06_eV": 6.52, "electron_affinity_hse06_eV": 4.62, "gap_at_face_eV": 1.32, "tensile_surface_stress_averaged_over_directions_N_per_m": 0.2, "outer_atoms_move_out_from_slab_middle_A": {"Cd": {"least": -0.52, "greatest": -0.41}, "Se": 0.26, "S": 0.13}}, "ground_state": {"method": "r²SCAN+rVV10", "program": "dft", "energy_above_hull_meV_per_atom": 5, "magnetic_order": "none"}, "run_times": {"this_property": ["The learned potential PET-OMat, first guess at the structure, which DFT may not use (24 atoms): 11 s on 4 vCPUs (AMD EPYC).", "The learned potential PET-OMat, screening and relaxations of candidate slabs, 3 runs (at most 128 atoms): from 72 s (1 face) to 9.2 min (15 faces) on 16 vCPUs, summing to 12 min.", "r²SCAN+rVV10 relaxation in a fixed cell, 6 runs (cell with vacuum): from 23 s (24 atoms, 9 k-points, 4 steps) to 3.2 min (192 atoms, 1 k-point, 4 steps) on 16 vCPUs, summing to 11 min.", "r²SCAN+rVV10 single point, 4 runs (24 atoms): from 23 s (4 k-points, cell with vacuum) to 45 s (9 k-points, cell with vacuum) on 4 vCPUs (AMD EPYC), summing to 2.4 min.", "r²SCAN+rVV10 single point, 9 runs: from 27 s (24 atoms, 48 k-points) to 5.1 min (192 atoms, 4 k-points, cell with vacuum) on 16 vCPUs (AMD EPYC), summing to 17 min.", "r²SCAN+rVV10 single point with band energies, 2 runs (cell with vacuum): 79 s (48 atoms, 9 k-points, bands at 20 k-points) and 6.9 min (120 atoms, 4 k-points, bands at 14 k-points) on 16 vCPUs (AMD EPYC).", "r²SCAN+rVV10 single point with band energies, 2 runs (24 atoms, bands at 1 k-point): 16 s (15 k-points) and 28 s (32 k-points) on 4 vCPUs (AMD EPYC).", "r²SCAN+rVV10 single point with band energies (192 atoms, 4 k-points, bands at 14 k-points, cell with vacuum): 15 min on 32 vCPUs (AMD EPYC).", "HSE06 single point (24 atoms, 32 k-points): 52 s on 32 vCPUs (AMD EPYC).", "HSE06 single point, 3 runs (cell with vacuum): from 36 s (24 atoms, 4 k-points) to 4.7 min (120 atoms, 1 k-point) on 16 vCPUs, summing to 8.2 min.", "Together these used 24 vCPU-hours.", "These runs were for 3 cuts of its faces together."]}}